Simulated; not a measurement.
{"formula": "Sr2AgF8", "space_group": "Immm", "property": "band gap and magnetic moments under pressure", "method": {"name": "r²SCAN, from cells of slightly less and more volume with the shape and atoms relaxed, at 0 K", "program": "dft", "known_error": "In our tests of r²SCAN on nine mostly stiff crystals without moments, the gap's dE/d ln V was on average 1.0 eV from the measured one and its dE/dP 7 meV per GPa, though a soft crystal's error per GPa can be many times that, and those tests say nothing of a magnet's slopes."}, "notes": ["The remaining notes are on the crystal's structure and ground state.", "Where the moments lie on non-metals, the gap in r²SCAN can be far narrower than a hybrid functional's.", "r²SCAN can choose the wrong magnetic order, or give one to a crystal that really has none."], "structure": {"cell": {"a": 4.442, "b": 5.129, "c": 12.724}, "sites": [["Ag", "2a", 0, 0, 0], ["Sr", "4i", 0, 0, 0.3171], ["F", "4h", 0, 0.1942, 0.5], ["F", "4j", 0.5, 0, 0.2148], ["F", "8l", 0, 0.2471, 0.1154]], "relaxed_in": "r²SCAN", "starting_structure": "a calculated one from the Alexandria database"}, "values": {"gap_slope_with_pressure_meV_per_GPa": -39.4, "gap_slope_with_log_volume_eV": 2.38, "least_direct_gap_slope_with_log_volume_eV": 2.38, "log_moment_slope_with_log_volume": 0.26, "hydrostatic_bulk_modulus_GPa": 60.5}, "ground_state": {"method": "r²SCAN", "program": "dft", "energy_above_hull_meV_per_atom": 40, "band_gap_eV": 1.27, "magnetic_order": "antiferromagnetic"}, "notes_on_the_results": {"notes": ["With 2% less and more volume (steps of 0.02 in ln V), and the shape and atoms relaxed, in the same magnetic order, the pressure changes by +1.28 and −1.14 GPa, which is a bulk modulus of 60.5 GPa. Each 1% of volume changes a by 0.30%, b by 0.24% and c by 0.46%.", "The r²SCAN gap changes by −49 meV when squeezed and by +46 meV when stretched, so dE/d ln V is 2.38 eV and dE/dP is −39.4 meV per GPa.", "The gap stays direct, so the least direct gap has nearly the same slope.", "The integral of the spin density's size, which is 0.10 μB per atom, changes by −0.56% when squeezed and by +0.50% when stretched, so d ln m/d ln V is 0.26."]}, "run_times": {"this_property": ["r²SCAN relaxation in a fixed cell, 9 runs (22 atoms, 135 k-points, spin-polarised): from 27 s (2 steps) to 69 s (4 steps) on 16 vCPUs, summing to 5.7 min.", "r²SCAN single point with band energies, 3 runs (22 atoms, 135 k-points, bands at 51 k-points, spin-polarised): 24 to 28 s each on 16 vCPUs (AMD EPYC), summing to 77 s.", "Together these used 1.9 vCPU-hours."]}}